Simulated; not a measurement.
{"formula": "BiOCl", "space_group": "P4/nmm", "property": "point defect", "of": {"defect": "Cl vacancy"}, "method": {"name": "DD-RSH-CAM supercell at one k-point, with the atoms held where r²SCAN+rVV10 left them after a search in PBEsol, and corrected for its size", "program": "VASP 6.6.1, with our DFT code for the band gap and the permittivities, and pydefect 0.10.1 for the correction", "known_error": "Seven anion vacancies' levels were 0.2 eV from measured ones on average."}, "notes": ["Charges from +1 to −3 were calculated, in a supercell of 48 atoms whose images lie 10.7 Å apart. There, at one mean-value k-point, away from Γ, VASP relaxed twelve defect structures with PBEsol, and then, with r²SCAN+rVV10, the best at each charge that the defect held. A relaxation stops, often at its first step in the second functional, once it is predicted to gain under 4 meV more in the first or 8 meV in the second, and that gain is counted. One that runs out of steps may have up to 50 meV left. The size correction (after Kumagai and Oba) uses a static permittivity of 12 to 59 by axis.", "VASP then ran DD-RSH-CAM on six of the defect's structures and on the perfect cell, with the atoms held. Those are the states that were stable in r²SCAN or might become so, and the hybrid hasn't tested any other charge. The valence-band top is the perfect cell's highest level, moved by r²SCAN's step from its k-point to the true top, and the gap of 4.1 eV is DD-RSH-CAM's by our DFT code. These values leave out spin–orbit coupling, which narrows the ground state's gap by 0.33 eV. DD-RSH-CAM's share of exact exchange falls from 100% at short range to 18% at long range, which is the inverse of the crystal's electronic permittivity, and is half way between at 0.4 Å.", "Only the nearest neighbours are listed, so longer bonds may be left out.", "In our tests on nine oxides of Zn, Cd or main-group metals, DD-RSH-CAM's gap was always wider than the measured one, by 0.7 eV on average. So this gap may be too wide, and levels may lie nearer one edge or both than is given.", "The remaining notes are on the crystal's structure and ground state.", "Without spin–orbit coupling, a wide gap in r²SCAN+rVV10 of an oxide of Bi is typically within about 10% of the measured edge of absorption.", "With spin–orbit coupling a gap in r²SCAN+rVV10 is usually too narrow, so it needn't be nearer the real one than the gap without."], "caution": "Some of these results are doubtful; see the notes after them.", "values": {"host_band_gap_eV": 4.06, "stable_charges": null, "transition_levels": null}, "structure": {"origin_choice": 2, "cell": {"a": 3.887, "c": 7.377}, "sites": [["Bi", "2c", 0.25, 0.25, 0.17], ["O", "2a", 0.75, 0.25, 0], ["Cl", "2c", 0.25, 0.25, 0.6492]], "relaxed_in": "r²SCAN+rVV10", "starting_structure": "a measured one from the Crystallography Open Database"}, "ground_state": {"method": "r²SCAN+rVV10", "program": "our DFT code", "energy_above_hull_meV_per_atom": 0, "magnetic_order": "none"}, "notes_on_the_results": {"notes": ["The study in r²SCAN has these doubts. A charge more negative than −1 would be unusual for this defect, and isn't counted. Whether a charge more negative than −1 is stable isn't known, since that turns on an energy that this method can't give. The hybrid ran only on its structures, so a level beside a charge of −3 isn't settled here either.", "As the Fermi level rises through the gap, the defect's charge seems to go from +1 to −3. (+1/−3) isn't settled, and came out 3.70 eV above the valence-band top and 0.36 eV below the conduction-band bottom. It takes more than one electron at once (negative U), and there the charge 0 lies 0.27 eV higher, −1 lies 0.03 eV higher and −2 lies 0.31 eV higher.", "Counting from the valence-band top, the study from r²SCAN+rVV10's energies, in HSE06's gap of 3.6 eV, has (+1/0) at 3.31 eV; (0/−1) at 3.38 eV; (−1/−3) at 3.46 eV. That puts (+1/0) 0.27 eV, (0/−1) 0.20 eV and (−1/−3) 0.13 eV below HSE06's conduction-band bottom. That study's energy at a charge of 0 isn't plain r²SCAN's, whose self-interaction tends to spread a carrier. The trapped electron's energy is taken from its orbital, as calculated in the same structure without that carrier. Not all of that study's levels are settled.", "At a charge of +1, its 5 nearest Bi (at first 3.05 to 3.54 Å away) move about 0.05 Å outwards, its 4 nearest O (at first 3.24 Å away) move about 0.05 Å inwards, and its 4 nearest Cl (at first 3.52 Å away) move about 0.05 Å inwards. At a charge of −3, one Bi atom nearby moves 1.4 Å towards the site, and then has 2 O at 2.55 Å, 3 Cl at 2.91 to 3.26 Å and 2 Bi at 3.03 Å.", "At a charge of −3 the defect has more electrons than its kind usually holds. The extra electrons may be trapped on the host's atoms beside it, and no run shows whether they would be lower if trapped far away."]}, "run_times": {"this_property": ["Our DFT code, r²SCAN DFPT permittivity and Born charges with their ground state (6 atoms, 72 k-points, further k-points of its own for the field's response): 16 s on 4 vCPUs (AMD EPYC).", "Our DFT code, RPA@r²SCAN dielectric matrix at one q-point with its ground state (6 atoms, 4 k-points, 1,000 empty bands, 150 eV screening cutoff): 12 s on 16 vCPUs (Intel Xeon).", "Our DFT code, DD-RSH-CAM single point (6 atoms, 72 k-points): 33 s on 16 vCPUs (Intel Xeon).", "Our DFT code, DD-RSH-CAM's screened stand-in single point with band energies (6 atoms, 72 k-points, bands at 3 k-points): 30 s on 16 vCPUs (Intel Xeon).", "Our DFT code, r²SCAN single point, 2 runs (6 atoms): 3 s (72 k-points) and 6 s (384 k-points) on 4 vCPUs (AMD EPYC).", "Our DFT code, r²SCAN single point with band energies, 4 runs (6 atoms, 72 k-points): from 4 s (bands at 10 k-points) to 7 s (bands at 51 k-points) on 4 vCPUs (AMD EPYC), summing to 22 s.", "Our DFT code, HSE06 single point with band energies (6 atoms, 75 k-points, bands at 4 k-points): 16 s on 16 vCPUs (AMD EPYC).", "Our DFT code, r²SCAN single point with band energies (6 atoms, 216 k-points, bands at 4 k-points): 6 s on 4 vCPUs (AMD EPYC).", "Our DFT code, r²SCAN DFPT Γ-point phonons, permittivity and Born charges with their ground state (6 atoms, 72 k-points, further k-points of its own for the field's response): 26 s on 4 vCPUs (AMD EPYC).", "Our DFT code, r²SCAN DFPT Γ-point phonons with their ground state (6 atoms, 300 k-points): 18 s on 16 vCPUs (AMD EPYC).", "pydefect, finite-size charge corrections, 25 runs: 2 to 4 s each on 4 vCPUs, summing to 61 s.", "Its runs, timed or not, include those on the perfect crystal, and the semilocal search for the defect's structures."]}}